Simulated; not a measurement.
{"material": "amorphous SiO₂/largely crystalline HfO₂ with an oxide layer of 75% Po and 25% Ga", "family": "dipole layers between amorphous silica and largely crystalline hafnia", "design": {"dopant": "Po", "codopant": "Ga", "share": 25}, "added_cations_1e14_per_cm2": {"Ga": 1.81, "Po": 5.44}, "method": "Learned potentials made this structure. NEP89 quenched the two films, and PET-MAD relaxed them, and then, with every mass set to 25 u, melted the middle of the stack at 5000 K, held it at 3200 K for 4.5 ps, cooled it to 1400 K in 9 ps and then to 100 K, and relaxed it. r²SCAN at 500 eV (PAW, Γ point, dipole correction) then relaxed it for up to 12 steps, towards 0.12 eV/Å. Atoms tagged 0 stayed where the potentials put them, and those tagged 2 moved as one body. The undoped stacks' and crystalline oxides' values were calculated beforehand in the DFT code, with the same PAW files. A threshold shift is the vacuum step of a blank, which is the same stack with a layer of HfO₂, less this stack's.", "check_against_measurements": "This method missed its check: for six elements, differences between mean shifts were 0.32 V off, where 0.25 was allowed and predicting no change gives 0.44. That supports a large change's direction, and not its size. The other quantities are unchecked. No measured shift was compared for Ga. No measured shift was compared for Po.", "limits": "There is no silicon channel, gate metal or fixed charge, and the layer was put at the interface by hand. The potentials have no explicit long-range electrostatics. PET-MAD's energies favour large dipoles more than r²SCAN's do, so it probably exaggerates differences between layers. The slab's free faces can set its gap. The melt's height is fixed by an assumed volume for each oxide, which the added thickness mostly repeats.", "note": "This is one small glass. Its step scatters from glass to glass by 0.6 to 1.2 V, depending on the layer, so only the mean of many is a prediction. A state's shares are as the DFT code divides it among the atoms, and another division would give other shares.", "zero_of_the_shifts": "The blank only adds HfO₂ to HfO₂, which should shift nothing, yet its vacuum step lies 0.26 ± 0.05 V from that of the stack with no layer, for an unknown cause. So the zero of these shifts is unsure by about that much, and those from the blank were mostly more negative than the measured ones.", "threshold_shift_of_all_cells_V": {"mean": -0.705, "standard_error": 0.066, "cells": 123, "mean_from_the_stack_with_no_layer": -0.446}, "r2SCAN": {"vacuum_step_hafnia_less_silica_eV": -0.822, "slab_gap_eV": 2.367, "highest_filled_state_shares": {"O": 0.95, "Si": 0.0, "Hf": 0.05, "Po": 0.0, "Ga": 0.0}, "lowest_empty_state_shares": {"O": 0.45, "Si": 0.01, "Hf": 0.04, "Po": 0.5, "Ga": 0.0}, "threshold_shift_V": -0.205, "largest_force_left_eV_per_angstrom": 0.095, "dopants": {"Ga": {"effective_coordination_number": 3.94, "oxygen_bond_angstrom": 1.858, "share_of_its_oxygens_on_Si": 0.12, "share_of_its_oxygens_on_Hf": 0.75}, "Po": {"effective_coordination_number": 3.59, "oxygen_bond_angstrom": 2.073, "share_of_its_oxygens_on_Si": 0.11, "share_of_its_oxygens_on_Hf": 0.74}}, "Si_O_Si_bridges": 44, "oxygens_on_one_Si": 8, "O_O_bonds": 0}, "structure_from_the_learned_potentials": {"cell_angstrom": [10.5, 10.5, 29.0], "elements": "O Si O Si O O O O O O Si O Si O O O O Si O Si O O O Si O O Si O O O O Si Si Si O O Si O Si O O O O O O O Si Si Si O Si O Si Si O Si O O O O Si O Si Si O O O O O O Si O O Hf O O O O O O O Hf O O Hf O O Hf Hf Hf Hf O O O O O Hf O O O O O Hf O Hf Hf Hf O Hf O Hf Hf O O O Hf O Hf Hf O O O O Hf O O O O O O Hf O O Hf O O Hf O O Hf Hf O O O O Po Po O Ga Po O O O O Po O O O O O Po Po Ga O O O O", "tags": "10001100010110110101101110011001111100011100111000100111100001000000010011211212221112221112221121211221212112211211211221221222211222112112221111111111111111111111111", "positions_angstrom": [[1.068, 3.676, 9.773], [8.499, 0.38, 6.269], [6.005, 5.307, 7.861], [9.253, 5.872, 6.804], [8.896, 1.97, 10.842], [7.094, 3.563, 9.565], [2.183, 1.842, 8.049], [8.112, 10.235, 7.712], [0.698, 2.908, 6.129], [6.355, 8.982, 9.21], [9.8, 2.844, 6.976], [9.456, 8.498, 10.059], [0.982, 2.144, 9.185], [5.594, 0.103, 7.242], [3.476, 3.086, 12.15], [4.841, 7.159, 19.098], [1.512, 9.627, 7.718], [5.93, 8.898, 10.765], [10.091, 1.973, 8.313], [9.562, 6.948, 9.574], [4.464, 4.003, 9.732], [7.318, 10.379, 5.257], [6.732, 0.986, 9.583], [3.595, 3.051, 13.794], [4.679, 9.952, 11.076], [7.854, 5.862, 5.971], [1.434, 7.113, 5.954], [9.646, 10.215, 12.039], [2.797, 8.462, 9.675], [1.994, 0.681, 5.689], [9.397, 4.352, 7.342], [8.93, 8.855, 11.546], [10.15, 1.286, 11.656], [1.091, 5.049, 10.647], [9.463, 7.576, 12.502], [4.919, 7.629, 11.092], [5.011, 2.874, 6.054], [5.503, 6.865, 5.753], [4.252, 7.87, 5.761], [5.203, 5.048, 12.029], [1.145, 9.749, 15.756], [0.833, 1.179, 10.488], [9.069, 6.907, 8.067], [4.816, 9.271, 5.045], [7.296, 8.974, 11.665], [2.628, 5.329, 11.079], [3.953, 4.377, 11.248], [2.5, 8.381, 8.11], [2.096, 2.129, 6.445], [8.59, 2.023, 6.246], [3.586, 8.674, 11.072], [5.71, 4.23, 5.473], [5.738, 3.947, 8.737], [9.178, 5.949, 12.088], [8.572, 6.111, 10.575], [7.359, 2.206, 10.434], [0.075, 5.108, 11.946], [1.685, 7.072, 7.574], [0.053, 6.23, 5.836], [9.991, 10.393, 5.963], [1.025, 9.971, 6.188], [5.18, 3.345, 14.182], [6.66, 10.376, 8.424], [6.28, 5.552, 6.26], [3.852, 8.416, 7.228], [5.303, 1.534, 5.172], [3.381, 3.003, 6.02], [5.571, 2.79, 7.598], [1.128, 8.597, 5.36], [0.536, 6.303, 9.763], [5.718, 0.02, 5.619], [2.946, 6.941, 5.269], [10.218, 7.69, 15.399], [6.332, 6.044, 19.899], [6.44, 9.166, 22.135], [9.401, 5.802, 17.888], [1.025, 6.214, 19.953], [6.438, 3.919, 22.136], [5.088, 1.876, 19.073], [8.19, 3.593, 23.947], [8.19, 8.844, 23.948], [4.688, 5.033, 22.43], [2.649, 2.501, 19.198], [10.284, 3.194, 19.302], [3.065, 0.504, 19.457], [9.939, 9.167, 22.131], [1.196, 1.15, 23.894], [8.188, 10.282, 22.421], [9.862, 1.145, 19.765], [4.455, 3.667, 18.782], [2.779, 8.968, 16.742], [9.942, 1.192, 21.94], [4.69, 1.15, 23.894], [2.936, 3.92, 22.137], [3.322, 0.436, 17.347], [7.975, 2.764, 14.225], [4.69, 10.28, 22.422], [8.781, 0.305, 15.52], [1.187, 3.59, 23.955], [3.318, 1.637, 14.547], [1.177, 0.25, 20.255], [6.439, 6.443, 21.945], [2.938, 7.696, 23.526], [8.284, 5.24, 20.253], [2.938, 2.444, 23.522], [6.583, 3.956, 12.99], [9.939, 2.446, 23.522], [10.285, 8.448, 18.501], [9.854, 9.551, 16.855], [1.184, 8.844, 23.949], [1.189, 5.031, 22.429], [9.698, 6.931, 19.556], [4.722, 10.253, 20.353], [2.941, 1.197, 21.934], [8.343, 10.369, 20.342], [2.788, 6.926, 19.231], [4.685, 3.591, 23.95], [8.42, 3.91, 18.552], [2.85, 5.049, 16.225], [9.942, 3.916, 22.136], [8.182, 1.154, 23.892], [4.662, 4.924, 20.378], [1.195, 6.403, 23.898], [1.188, 10.283, 22.421], [7.526, 7.541, 19.223], [2.944, 6.446, 21.942], [2.937, 9.171, 22.14], [9.938, 6.442, 21.945], [8.191, 6.402, 23.9], [2.716, 8.955, 18.805], [6.518, 0.672, 19.762], [6.437, 1.193, 21.936], [4.69, 8.84, 23.948], [6.44, 7.694, 23.526], [4.586, 8.887, 15.842], [5.988, 1.32, 16.126], [9.939, 7.699, 23.524], [6.415, 4.564, 18.461], [10.213, 5.002, 14.745], [6.437, 2.445, 23.52], [8.191, 5.032, 22.427], [4.689, 6.4, 23.904], [6.565, 10.058, 18.12], [2.502, 7.667, 14.844], [7.918, 2.164, 19.358], [8.834, 6.237, 15.821], [7.138, 0.912, 14.56], [6.783, 7.429, 14.884], [4.156, 1.64, 16.184], [10.131, 3.014, 15.179], [1.163, 3.793, 16.683], [8.276, 8.276, 16.752], [2.665, 4.234, 14.406], [2.783, 4.932, 18.442], [6.385, 8.204, 17.514], [8.732, 3.606, 16.622], [0.054, 2.005, 13.001], [4.035, 3.435, 16.796], [6.549, 2.392, 11.815], [2.582, 8.641, 12.3], [4.882, 7.43, 14.326], [1.051, 8.612, 13.899], [1.364, 3.595, 18.493], [4.554, 5.965, 15.633], [10.122, 0.674, 17.896], [8.074, 5.337, 13.059], [2.458, 6.995, 17.238]]}, "structure_after_r2SCAN": {"cell_angstrom": [10.5, 10.5, 29.0], "elements": "O Si O Si O O O O O O Si O Si O O O O Si O Si O O O Si O O Si O O O O Si Si Si O O Si O Si O O O O O O O Si Si Si O Si O Si Si O Si O O O O Si O Si Si O O O O O O Si O O Hf O O O O O O O Hf O O Hf O O Hf Hf Hf Hf O O O O O Hf O O O O O Hf O Hf Hf Hf O Hf O Hf Hf O O O Hf O Hf Hf O O O O Hf O O O O O O Hf O O Hf O O Hf O O Hf Hf O O O O Po Po O Ga Po O O O O Po O O O O O Po Po Ga O O O O", "tags": "10001100010110110101101110011001111100011100111000100111100001000000010011211212221112221112221121211221212112211211211221221222211222112112221111111111111111111111111", "positions_angstrom": [[1.078, 3.622, 9.796], [8.499, 0.38, 6.269], [6.005, 5.307, 7.861], [9.253, 5.872, 6.804], [8.879, 1.892, 10.841], [7.124, 3.542, 9.52], [2.183, 1.842, 8.049], [8.112, 10.235, 7.712], [0.698, 2.908, 6.129], [6.36, 8.968, 9.188], [9.8, 2.844, 6.976], [9.48, 8.423, 10.072], [0.982, 2.104, 9.182], [5.594, 0.103, 7.242], [3.46, 2.919, 12.068], [4.908, 6.789, 19.012], [1.512, 9.627, 7.718], [5.938, 8.829, 10.734], [10.091, 1.973, 8.313], [9.59, 6.883, 9.562], [4.52, 4.026, 9.791], [7.318, 10.379, 5.257], [6.705, 0.971, 9.584], [3.54, 2.756, 13.713], [4.687, 9.856, 11.107], [7.854, 5.862, 5.971], [1.434, 7.113, 5.954], [9.648, 10.127, 12.039], [2.795, 8.43, 9.684], [1.994, 0.681, 5.689], [9.397, 4.352, 7.342], [8.923, 8.774, 11.544], [10.143, 1.194, 11.628], [1.113, 4.996, 10.655], [9.379, 7.461, 12.48], [4.954, 7.532, 11.026], [5.011, 2.874, 6.054], [5.503, 6.865, 5.753], [4.252, 7.87, 5.761], [5.124, 4.945, 12.234], [1.146, 9.348, 15.654], [0.816, 1.103, 10.455], [9.069, 6.907, 8.067], [4.816, 9.271, 5.045], [7.294, 8.924, 11.646], [2.64, 5.257, 11.13], [3.954, 4.29, 11.309], [2.5, 8.381, 8.11], [2.096, 2.129, 6.445], [8.59, 2.023, 6.246], [3.612, 8.566, 11.076], [5.71, 4.23, 5.473], [5.738, 3.947, 8.737], [9.15, 5.831, 12.043], [8.592, 6.01, 10.52], [7.364, 2.192, 10.396], [0.1, 5.083, 11.948], [1.685, 7.072, 7.574], [0.053, 6.23, 5.836], [9.991, 10.393, 5.963], [1.025, 9.971, 6.188], [5.121, 2.97, 14.135], [6.66, 10.376, 8.424], [6.28, 5.552, 6.26], [3.852, 8.416, 7.228], [5.303, 1.534, 5.172], [3.381, 3.003, 6.02], [5.571, 2.79, 7.598], [1.128, 8.597, 5.36], [0.566, 6.241, 9.749], [5.718, 0.02, 5.619], [2.946, 6.941, 5.269], [10.122, 7.354, 15.238], [6.379, 5.626, 19.82], [6.478, 8.758, 22.043], [9.367, 5.435, 17.764], [1.042, 5.867, 19.816], [6.475, 3.511, 22.045], [5.115, 1.492, 18.99], [8.228, 3.185, 23.856], [8.227, 8.436, 23.856], [4.725, 4.625, 22.338], [2.694, 2.112, 19.119], [10.329, 2.8, 19.226], [3.102, 0.12, 19.386], [9.976, 8.759, 22.04], [1.234, 0.743, 23.803], [8.226, 9.874, 22.33], [9.89, 0.739, 19.68], [4.507, 3.276, 18.667], [2.794, 8.576, 16.668], [9.979, 0.784, 21.849], [4.728, 0.743, 23.802], [2.974, 3.512, 22.045], [3.312, 0.052, 17.235], [7.882, 2.477, 14.198], [4.728, 9.873, 22.331], [8.723, -0.077, 15.347], [1.225, 3.183, 23.863], [3.208, 1.326, 14.422], [1.207, -0.146, 20.144], [6.477, 6.035, 21.854], [2.976, 7.289, 23.435], [8.325, 4.863, 20.151], [2.976, 2.036, 23.43], [6.574, 3.752, 13.092], [9.977, 2.038, 23.431], [10.275, 8.063, 18.321], [9.791, 9.196, 16.716], [1.222, 8.436, 23.857], [1.226, 4.623, 22.338], [9.717, 6.566, 19.425], [4.764, 9.858, 20.259], [2.979, 0.789, 21.843], [8.379, 9.964, 20.242], [2.844, 6.545, 19.201], [4.722, 3.183, 23.859], [8.464, 3.505, 18.479], [2.846, 4.726, 16.166], [9.98, 3.508, 22.044], [8.22, 0.746, 23.8], [4.699, 4.54, 20.272], [1.233, 5.995, 23.807], [1.225, 9.875, 22.33], [7.537, 7.165, 19.138], [2.981, 6.039, 21.851], [2.975, 8.763, 22.048], [9.976, 6.035, 21.853], [8.228, 5.995, 23.809], [2.781, 8.564, 18.726], [6.553, 0.32, 19.715], [6.475, 0.785, 21.844], [4.728, 8.432, 23.856], [6.478, 7.287, 23.435], [4.56, 8.445, 15.725], [5.909, 0.856, 15.968], [9.977, 7.291, 23.432], [6.457, 4.168, 18.36], [10.216, 4.683, 14.757], [6.475, 2.038, 23.428], [8.228, 4.625, 22.336], [4.727, 5.992, 23.813], [6.605, 9.724, 18.049], [2.416, 7.139, 14.763], [7.955, 1.8, 19.351], [8.762, 5.92, 15.718], [7.108, 0.618, 14.429], [6.806, 6.916, 14.644], [4.098, 1.28, 16.05], [10.214, 2.72, 15.168], [1.19, 3.421, 16.639], [8.198, 7.909, 16.634], [2.616, 3.935, 14.346], [2.826, 4.557, 18.384], [6.356, 7.871, 17.534], [8.773, 3.1, 16.59], [0.061, 1.922, 12.962], [4.021, 3.059, 16.702], [6.513, 2.376, 11.749], [2.674, 8.446, 12.353], [4.881, 6.968, 14.239], [1.061, 8.203, 13.849], [1.416, 3.215, 18.454], [4.613, 5.55, 15.596], [10.081, 0.294, 17.776], [8.109, 5.1, 12.986], [2.511, 6.617, 17.192]]}, "run_times": ["melt and quench of 2 cells with the learned potential PET-MAD, 64 runs (167 atoms): 2,151 to 11,276 s each on 4 vCPUs (AMD EPYC, Intel Xeon).", "r²SCAN relaxation, 127 runs (167 atoms): 520 to 3,984 s each on 16 vCPUs (AMD EPYC, Intel Xeon).", "HSE06 single point, 4 runs (167 atoms): 663 to 1,108 s each on 16 vCPUs (AMD EPYC, Intel Xeon)."]}